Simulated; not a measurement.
{"formula": "CaSc5Al3", "space_group": "P6_3/mcm", "property": "magnetic ordering temperature, exchange couplings and magnons", "method": {"name": "r²SCAN linear response, with a classical Monte Carlo", "program": "The DFT code and UppASD 6.0.2"}, "notes": ["The spins are turned slightly, with all the electrons free to relax, and the energy is mapped on E = −Σ J e·e over pairs of unit vectors, so a positive J favours parallel spins.", "The Curie–Weiss temperature is much rougher than an ordering temperature, and can have the wrong sign where couplings compete.", "A coupling's neighbours are the number of such pairs that an atom of its first site has, on average.", "An element's sites are numbered as they come in the structure."], "caution": "Some of these results are doubtful; see the notes after them.", "values": {"curie_temperature_K": 90, "mean_field_temperature_K": 134, "curie_weiss_temperature_K": 134, "model_keeps_the_order": true, "magnon_bandwidth_meV": 181, "mean_spins_with_what_they_induce_μB": {"Sc1": 0.78}, "chief_couplings": [{"pair": "Sc1–Sc1", "distance_Å": 3.14, "neighbours": 2, "J_meV": 11.0}, {"pair": "Sc1–Sc1", "distance_Å": 4.96, "neighbours": 3, "J_meV": 3.9}, {"pair": "Sc1–Sc1", "distance_Å": 5.87, "neighbours": 6, "J_meV": 0.9}, {"pair": "Sc1–Sc1", "distance_Å": 6.28, "neighbours": 2, "J_meV": -4.2}, {"pair": "Sc1–Sc1", "distance_Å": 8.01, "neighbours": 6, "J_meV": -0.35}, {"pair": "Sc1–Sc1", "distance_Å": 9.43, "neighbours": 2, "J_meV": 2.0}, {"pair": "Sc1–Sc1", "distance_Å": 12.57, "neighbours": 2, "J_meV": 0.6}]}, "structure": {"cell": {"a": 8.589, "c": 6.285}, "sites": [["Ca", "2b", 0, 0, 0], ["Sc", "4d", "1/3", "2/3", 0], ["Sc", "6g", 0.3337, 0, 0.25], ["Al", "6g", 0.6588, 0, 0.25]], "relaxed_in": "r²SCAN", "starting_structure": "a calculated one from the Alexandria database"}, "ground_state": {"method": "r²SCAN", "program": "dft", "energy_above_hull_meV_per_atom": 59, "magnetic_order": "ferromagnetic", "kind_of_order_is_decided_in_this_method": false}, "notes_on_the_results": {"notes": ["In this calculation it is a metal. The moment on Sc2 (0.22 μB) counts as induced, and not as a spin. Induced moments are by Hirshfeld's partitioning.", "All of one atom's couplings add up to: Sc1 +34.5 meV. The model fades them out between 12 and 24 Å, and each sum is of the faded ones, though the chief couplings are given whole.", "In the model this order is stable against every small turn, so no spiral, canting or other order lies lower.", "Moments this small change their size as they turn, which the model leaves out, so the temperatures may be wrong by a factor of two or more. Couplings that oppose this order cancel 31% of those that favour it. The Monte Carlo's figure is sensitive to errors in that share.", "The magnons are from linear spin-wave theory without anisotropy, and the stiffness D of ħω = Dq² is 381 meV Å², the geometric mean of three principal values that run from 300 to 610. That is an exchange stiffness A of 1.2 pJ/m. But the long waves depend too much on distant couplings for that to be given as a value. The higher magnons would be broadened by the electrons' spin flips. The model holds these small moments at a fixed size, so its magnons may be far off.", "The response is on a k-mesh of 288 points, with a smearing of 0.1 eV.", "A metal's distant couplings converge slowly. In our test on 142 metals of up to 16 atoms, by the force theorem, a k-mesh 1.5 times as fine, with the couplings faded out by 36 Å, changed the mean-field temperature by a median 1%. It changed those stiffnesses and magnon speeds that we would give as values by a median 3%, and one in ten by over 14%, and it reversed the order's stability against small turns in 9 of the metals.", "The remaining notes are on the crystal's structure and ground state.", "The magnetic order is undecided, since the lowest states are too close to rank with confidence. DFT often gives a metal weak moments that the real one lacks, so this one's may not be real."]}, "run_times": {"this_property": ["r²SCAN single point (18 atoms, 80 k-points, spin-polarised, light settings): 16 s on 4 vCPUs (AMD EPYC).", "r²SCAN single point with exchange couplings (18 atoms, 288 k-points, spin-polarised): 14 min on 16 vCPUs (Intel Xeon).", "UppASD, classical Heisenberg Monte Carlo temperature scan with the model's ground state and spin waves (4 spins and 1,186 couplings per cell, supercells of some thousands of spins): 4.5 min on 2 vCPUs (AMD EPYC).", "Together these used 3.9 vCPU-hours."]}}